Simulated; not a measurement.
{"fragment": "CH3CH(CH3)NCHCH", "formula": "C5H9N", "face": "NiSi₂(111)", "about": "Part of a network of reactions for the thermal atomic layer deposition of NiSi2 on itself. The slab was cut from the crystal at rev-vdW-DF2's lattice (a = 5.437 Å), and is 10.9 Å thick, with its lowest 50% of atoms held and Si outermost. In rev-vdW-DF2 it had the lowest surface energy of 18 endings of 9 low-index faces that aren't polar, each in its smallest cell, at chemical potentials midway between those of the film's equilibria with its two neighbouring solids. In rev-vdW-DF2's tests of this slab with Cl, CO and an adatom, a finer k-mesh than the energies' moved an energy of adsorption by up to 0.02 eV (2.5%), a wider cell (where the site was the same) by 0.009 eV (1.1%), and more held layers by 0.01 eV (1.2%), where the percentages are of those energies' mean size.", "method": "Plane-wave PAW DFT. rev-vdW-DF2 made the structures and vibrations, from starts that learned potentials proposed, and r²SCAN+rVV10, optB88-vdW and RPBE are single points on those structures. optB88-vdW is close kin to rev-vdW-DF2, so their agreement shows little, and RPBE has no dispersion, so it binds large fragments too weakly. A star marks what is adsorbed. Each fragment is alone in its cell on a clean face, where a film that grows is crowded and rough. Energies are electronic, with no zero-point energy unless they say so. The slab is Ni36Si72, with its lowest 54 atoms held, in a cell of 1.15 nm² by 27.5 Å, with a dipole correction. Its k-mesh is 2×2 shifted for structures and 3×3 shifted for energies, which are extrapolated from a Gaussian smearing of 0.2 eV. Each energy had a search for lower electronic states. rev-vdW-DF2's also tested for a magnet, and the other methods have spin only where it found one. Free molecules and solids were relaxed in rev-vdW-DF2 too, in cells and meshes of their own, and each method has one cutoff for them and the slab. Atoms count as bonded within 1.22 times the sum of their covalent radii plus 0.1 Å, and hollows of different stacking aren't told apart. Wavenumbers are with the slab held still, so by the reduced mass the stretch of a bond to one of its atoms is too low, by up to about half where that atom is much the lighter.", "search": "The learned potential PET-MAD relaxed 112 starts, which were made by docking it at random sites. It then tried 96 changes to the lowest. Another learned potential relaxed 144 more starts. DFT relaxed 5 of the proposed structures.", "known_errors": ["Against 9 binding energies of H, O and small molecules on Ru, Rh and Ir, derived from measurements, the mean absolute error was 0.33 eV (29% of the mean size) in rev-vdW-DF2, 0.49 (43%) in r²SCAN+rVV10, 0.33 (29%) in optB88-vdW and 0.29 (25%) in RPBE. In rev-vdW-DF2, all of them were too strong. RPBE's error is mostly that of NH₃ and two alkanes, which it binds too weakly or not at all. In rev-vdW-DF2, 7 differences between them of over 0.2 eV (0.61 on average) were 25% off, and 100% had the right sign. So rev-vdW-DF2 missed our pass mark (0.2 eV and 25%, with differences under 50% off and 85% right in sign). Trends between faces are barely tested. No measured case had a halogen, a precursor or a large ligand, or was on Mo or a compound.", "A random 75 early fragments were searched again, about three times as hard and from another seed. In rev-vdW-DF2 that found a state over 0.1 eV lower (3% of a mean formation energy) in 6 of them, by at most 0.8 eV. The larger ones among them had had about 50 to 65 starts on PET-MAD, where later ones have 112."], "formation_energy_eV": {"reaction": "5 CH4(g) + NH3(g) → CH3CH(CH3)NCHCH* + 7 H2(g)", "rev-vdW-DF2": 3.77, "r²SCAN+rVV10": 4.25, "optB88-vdW": 3.6, "RPBE": 5.52, "range": "1.92 eV, 45% of their mean size (0.65 eV without RPBE)", "signs": "agree"}, "in_rev-vdW-DF2": {"bonded": "C to 1 Si; N to 1 Si", "bonds_to_the_slab_Å": {"C1–Si(s)": [1.85], "N5–Si(s)": [1.78]}, "own_bonds_Å": {"C1–C3": 1.37, "C3–N5": 1.38, "N5–C6": 1.49, "C6–C8": 1.53, "C6–C12": 1.53}, "bader_charge_e": -1.37, "bader_charges_e": {"C1": -0.77, "C3": 0.4, "N5": -1.42, "C6": 0.33, "C8": 0.02, "C12": 0.02}, "work_function_eV": {"clean": 4.74, "with_it": 4.19}, "largest_move_of_a_slab_atom_Å": 0.21, "poses_and_their_eV_above_it_on_the_structures_mesh": [["C to 1 Si; N to 1 Si", 0.0], ["C to 1 Ni and 1 Si; N to 1 Si", 0.03], ["C to 1 Ni and 1 Si; N to 1 Si", 0.17], ["C to 1 Si; N to 1 Si", 0.18], ["C to 1 Ni and 1 Si; N to 1 Si", 0.22]], "structure_Å": "C1 0.00 0.00 1.82; H2 0.43 0.66 2.58; C3 -0.69 -1.07 2.35; H4 -0.72 -1.11 3.44; N5 -1.39 -2.10 1.77; C6 -2.17 -2.98 2.69; H7 -2.73 -3.66 2.01; C8 -3.20 -2.19 3.49; H9 -2.73 -1.54 4.24; H10 -3.82 -1.57 2.83; H11 -3.87 -2.89 4.03; C12 -1.26 -3.85 3.55; H13 -0.58 -4.44 2.92; H14 -0.65 -3.23 4.23; H15 -1.86 -4.54 4.16; Si(s) 0.33 0.49 0.06; Si(s) -1.46 -2.59 0.05"}, "run_times": ["a search for a fragment's poses with the learned potential PET-MAD (123 atoms): 1,310 s on 16 vCPUs (AMD EPYC).", "relaxations with a learned potential, and not DFT (123 atoms): 28 s on one shared H100.", "rev-vdW-DF2 relaxation of a slab, 6 runs (108 to 123 atoms): 33 to 373 s each on 16 vCPUs (AMD EPYC, Intel Xeon).", "rev-vdW-DF2 single point on a slab, with a search for lower electronic states, 4 runs (108 to 123 atoms): 26 to 976 s each on 16 vCPUs (AMD EPYC, Intel Xeon).", "r²SCAN+rVV10 single point on a slab, with a search for lower electronic states, 2 runs (108 to 123 atoms): 128 to 172 s each on 16 vCPUs (AMD EPYC).", "optB88-vdW single point on a slab, with a search for lower electronic states, 2 runs (108 to 123 atoms): 47 to 56 s each on 16 vCPUs (AMD EPYC).", "RPBE single point on a slab, with a search for lower electronic states, 2 runs (108 to 123 atoms): 45 to 54 s each on 16 vCPUs (AMD EPYC).", "rev-vdW-DF2 force constants of an adsorbate by finite differences in the DFT code, 3 runs (123 atoms): 482 to 4,879 s each on 16 vCPUs (AMD EPYC, Intel Xeon)."]}